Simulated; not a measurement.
{"material": "amorphous SiO₂/largely crystalline HfO₂ with an oxide layer of 50% P and 50% Tc", "family": "dipole layers between amorphous silica and largely crystalline hafnia", "design": {"dopant": "P", "codopant": "Tc", "share": 50}, "added_cations_1e14_per_cm2": {"P": 3.63, "Tc": 3.63}, "method": "Learned potentials made this structure. NEP89 quenched the two films, and PET-MAD relaxed them, and then, with every mass set to 25 u, melted the middle of the stack at 5000 K, held it at 3200 K for 4.5 ps, cooled it to 1400 K in 9 ps and then to 100 K, and relaxed it. r²SCAN at 500 eV (PAW, Γ point, dipole correction) then relaxed it for up to 12 steps, towards 0.12 eV/Å. Atoms tagged 0 stayed where the potentials put them, and those tagged 2 moved as one body. The undoped stacks' and crystalline oxides' values were calculated beforehand in the DFT code, with the same PAW files. A threshold shift is the vacuum step of a blank, which is the same stack with a layer of HfO₂, less this stack's. In trials with P alone, no chain of bonds joined the silica to the hafnia in 3 of 16 cells. The shift of such a cell is that of two separate faces with the oxide between them, and not of a bonded gate stack. In trials with Tc alone, no chain of bonds joined the silica to the hafnia in 8 of 11 cells. The shift of such a cell is that of two separate faces with the oxide between them, and not of a bonded gate stack.", "check_against_measurements": "This method missed its check: for six elements, differences between mean shifts were 0.32 V off, where 0.25 was allowed and predicting no change gives 0.44. That supports a large change's direction, and not its size. The other quantities are unchecked. No measured shift was compared for P. No measured shift was compared for Tc.", "limits": "There is no silicon channel, gate metal or fixed charge, and the layer was put at the interface by hand. The potentials have no explicit long-range electrostatics. PET-MAD's energies favour large dipoles more than r²SCAN's do, so it probably exaggerates differences between layers. The slab's free faces can set its gap. The melt's height is fixed by an assumed volume for each oxide, which the added thickness mostly repeats.", "note": "This is one small glass. Its step scatters from glass to glass by 0.6 to 1.2 V, depending on the layer, so only the mean of many is a prediction. A state's shares are as the DFT code divides it among the atoms, and another division would give other shares.", "zero_of_the_shifts": "The blank only adds HfO₂ to HfO₂, which should shift nothing, yet its vacuum step lies 0.26 ± 0.05 V from that of the stack with no layer, for an unknown cause. So the zero of these shifts is unsure by about that much, and those from the blank were mostly more negative than the measured ones.", "left_out_of_the_mean_because": "the gap was under 0.2 eV", "r2SCAN": {"vacuum_step_hafnia_less_silica_eV": -0.21, "slab_gap_eV": 0.034, "highest_filled_state_shares": {"O": 0.95, "Si": 0.0, "Hf": 0.05, "Tc": 0.0, "P": 0.0}, "lowest_empty_state_shares": {"O": 0.48, "Si": 0.01, "Hf": 0.0, "Tc": 0.5, "P": 0.01}, "threshold_shift_V": -1.567, "largest_force_left_eV_per_angstrom": 0.78, "dopants": {"P": {"effective_coordination_number": 3.92, "oxygen_bond_angstrom": 1.535, "share_of_its_oxygens_on_Si": 0.19, "share_of_its_oxygens_on_Hf": 0.62}, "Tc": {"effective_coordination_number": 3.95, "oxygen_bond_angstrom": 1.732, "share_of_its_oxygens_on_Si": 0.24, "share_of_its_oxygens_on_Hf": 0.35}}, "Si_O_Si_bridges": 44, "oxygens_on_one_Si": 8, "O_O_bonds": 0}, "structure_from_the_learned_potentials": {"cell_angstrom": [10.5, 10.5, 32.0], "elements": "O O Si O Si Si Si O O O O Si O O O O O O O Si O Si O Si O Si Si O O Si O Si O O O O O Si O O Si O Si Si O O Si O O O O Si Si O O O Si O Si O O O O O O O O Si O Si Si O O O O O Hf O O Hf Hf Hf O O Hf O O O O O Hf O O Hf Hf Hf Hf O O O O O Hf O Hf O O O Hf O O O O O O O Hf Hf Hf Hf Hf O Hf Hf O O O O O O Hf O O Hf O O O Hf O O Hf O O O O O O Tc O O P P Tc P O Tc O O O O O O O O O O O O O O O O O Tc O P", "tags": "10101110010010010110101010010010010000111011101000000100111001110110001011212111111121122221121212111121122121122222111111212111111121111221111111111111111111111111111111111111", "positions_angstrom": [[3.576, 1.225, 10.134], [4.858, 1.587, 7.798], [5.04, 6.942, 9.635], [4.294, 5.002, 6.876], [9.592, 1.818, 13.793], [2.725, 0.982, 11.482], [1.955, 8.89, 12.842], [9.667, 4.363, 6.281], [8.791, 8.791, 8.424], [3.752, 1.276, 12.755], [9.619, 6.216, 7.944], [8.195, 3.984, 6.901], [1.422, 4.769, 12.028], [8.882, 0.385, 5.329], [7.023, 5.058, 6.545], [10.219, 3.46, 10.419], [2.601, 3.229, 6.065], [4.237, 6.482, 13.241], [7.808, 2.509, 10.768], [2.325, 1.642, 6.166], [1.7, 7.377, 12.339], [7.65, 1.052, 6.175], [2.235, 9.956, 11.618], [9.894, 7.629, 8.68], [5.789, 8.675, 12.868], [5.708, 5.776, 7.133], [1.197, 8.036, 6.405], [9.854, 6.25, 12.661], [0.794, 8.129, 8.002], [0.125, 5.529, 6.85], [5.798, 8.193, 10.292], [8.999, 10.402, 8.43], [2.305, 1.253, 7.769], [4.297, 2.947, 15.024], [0.942, 1.291, 5.423], [7.701, 0.554, 7.727], [5.988, 5.991, 8.721], [3.509, 1.893, 8.675], [7.023, 10.337, 11.238], [7.965, 7.805, 11.682], [0.626, 3.39, 11.76], [0.524, 9.231, 5.552], [6.69, 8.767, 11.522], [4.646, 8.002, 13.762], [7.471, 2.723, 22.185], [8.339, 3.732, 8.498], [0.951, 6.05, 12.952], [3.242, 3.494, 8.685], [4.696, 9.592, 7.241], [5.389, 7.23, 6.471], [7.774, 2.646, 6.122], [4.857, 0.524, 6.54], [4.173, 8.086, 7.149], [8.382, 5.261, 10.662], [3.883, 7.493, 8.643], [3.593, 0.827, 5.556], [8.647, 3.766, 10.088], [3.315, 8.889, 13.738], [9.007, 6.613, 11.334], [1.544, 5.079, 7.51], [6.196, 0.616, 5.642], [8.917, 0.937, 12.61], [1.593, 2.107, 11.573], [10.018, 7.304, 10.249], [0.556, 6.672, 5.784], [9.193, 0.441, 9.946], [10.23, 3.127, 13.089], [10.387, 0.167, 5.909], [2.803, 8.039, 6.288], [2.924, 4.26, 7.28], [8.214, 0.958, 11.146], [10.269, 0.291, 7.52], [4.994, 2.792, 23.423], [8.549, 0.94, 23.862], [6.118, 4.522, 24.847], [9.937, 4.565, 16.268], [1.844, 6.268, 25.824], [5.113, 6.286, 23.334], [5.665, 1.159, 16.98], [1.579, 6.175, 22.053], [5.511, 6.111, 21.188], [10.352, 10.247, 19.197], [5.406, 7.571, 17.725], [8.525, 8.138, 23.759], [9.529, 1.02, 25.602], [2.249, 3.022, 20.492], [9.386, 9.617, 20.951], [6.117, 1.022, 24.854], [8.315, 2.769, 25.948], [3.173, 8.02, 25.785], [7.006, 6.274, 24.229], [9.037, 7.04, 19.908], [8.014, 6.658, 17.707], [1.844, 9.766, 25.827], [4.084, 7.998, 24.008], [7.007, 2.771, 24.229], [1.366, 2.612, 22.138], [8.313, 6.264, 25.944], [8.506, 4.494, 23.827], [2.152, 4.693, 17.589], [1.52, 9.676, 19.944], [10.051, 5.802, 21.904], [9.531, 4.52, 25.589], [1.824, 5.996, 20.153], [6.315, 5.651, 18.203], [3.169, 1.018, 25.775], [0.092, 2.762, 24.885], [7.171, 4.023, 17.204], [7.007, 9.772, 24.232], [7.467, 6.261, 22.224], [2.652, 6.456, 23.941], [8.312, 9.766, 25.955], [0.091, 6.267, 24.888], [0.091, 9.766, 24.897], [6.116, 8.022, 24.856], [0.804, 4.515, 26.661], [3.873, 4.473, 23.723], [4.11, 1.032, 23.968], [5.199, 9.729, 21.351], [8.525, 4.412, 21.512], [1.343, 6.064, 16.494], [0.613, 8.108, 15.812], [9.529, 8.02, 25.597], [9.228, 7.707, 21.822], [3.171, 4.522, 25.773], [3.512, 0.552, 21.941], [5.843, 7.995, 20.743], [2.593, 9.732, 23.992], [7.767, 4.914, 14.864], [3.816, 5.021, 21.718], [2.918, 4.555, 19.428], [5.074, 9.726, 23.464], [0.804, 1.02, 26.671], [8.861, 1.039, 21.845], [0.681, 8.047, 22.319], [8.876, 9.54, 15.389], [9.915, 2.888, 21.833], [1.843, 2.767, 25.822], [0.802, 8.014, 26.669], [6.923, 5.037, 20.139], [1.9, 9.696, 21.903], [4.637, 5.668, 19.343], [8.448, 2.396, 14.86], [2.576, 2.462, 23.901], [5.131, 5.565, 16.435], [9.18, 3.782, 19.534], [4.349, 6.02, 10.812], [4.706, 2.685, 13.436], [4.184, 4.14, 12.384], [0.718, 9.43, 13.685], [9.215, 7.291, 18.416], [4.916, 5.543, 12.194], [4.61, 1.322, 18.273], [4.645, 7.026, 16.531], [5.194, 0.322, 19.63], [0.03, 9.707, 15.474], [1.272, 5.777, 14.502], [4.506, 3.006, 18.688], [9.002, 2.353, 17.431], [1.655, 4.424, 23.004], [9.28, 8.807, 18.2], [6.324, 2.376, 13.235], [3.102, 0.782, 17.787], [3.503, 8.295, 21.97], [5.158, 7.844, 15.28], [0.126, 1.036, 14.719], [0.008, 6.661, 17.896], [0.533, 0.701, 22.251], [8.606, 1.292, 19.721], [6.36, 5.445, 12.325], [0.299, 1.774, 19.034], [0.45, 10.393, 17.011], [7.042, 10.277, 22.14], [8.42, 3.848, 15.978], [3.115, 7.13, 16.537], [9.392, 2.418, 18.896]]}, "structure_after_r2SCAN": {"cell_angstrom": [10.5, 10.5, 32.0], "elements": "O O Si O Si Si Si O O O O Si O O O O O O O Si O Si O Si O Si Si O O Si O Si O O O O O Si O O Si O Si Si O O Si O O O O Si Si O O O Si O Si O O O O O O O O Si O Si Si O O O O O Hf O O Hf Hf Hf O O Hf O O O O O Hf O O Hf Hf Hf Hf O O O O O Hf O Hf O O O Hf O O O O O O O Hf Hf Hf Hf Hf O Hf Hf O O O O O O Hf O O Hf O O O Hf O O Hf O O O O O O Tc O O P P Tc P O Tc O O O O O O O O O O O O O O O O O Tc O P", "tags": "10101110010010010110101010010010010000111011101000000100111001110110001011212111111121122221121212111121122121122222111111212111111121111221111111111111111111111111111111111111", "positions_angstrom": [[3.62, 1.244, 10.133], [4.858, 1.587, 7.798], [5.028, 6.928, 9.64], [4.294, 5.002, 6.876], [9.59, 1.923, 13.717], [2.704, 1.059, 11.443], [1.872, 8.978, 12.743], [9.667, 4.363, 6.281], [8.791, 8.791, 8.424], [3.72, 1.358, 12.751], [9.619, 6.216, 7.944], [8.195, 3.984, 6.901], [1.387, 4.887, 11.882], [8.882, 0.385, 5.329], [7.023, 5.058, 6.545], [10.199, 3.497, 10.337], [2.601, 3.229, 6.065], [4.244, 6.658, 13.179], [7.772, 2.547, 10.756], [2.325, 1.642, 6.166], [1.672, 7.464, 12.226], [7.65, 1.052, 6.175], [2.16, 10.061, 11.532], [9.894, 7.629, 8.68], [5.766, 8.836, 12.843], [5.708, 5.776, 7.133], [1.197, 8.036, 6.405], [9.833, 6.312, 12.652], [0.794, 8.129, 8.002], [0.125, 5.529, 6.85], [5.76, 8.185, 10.308], [8.999, 10.402, 8.43], [2.305, 1.253, 7.769], [3.284, 3.008, 15.099], [0.942, 1.291, 5.423], [7.701, 0.554, 7.727], [5.988, 5.991, 8.721], [3.509, 1.893, 8.675], [7.021, 10.37, 11.156], [7.913, 7.826, 11.682], [0.622, 3.489, 11.664], [0.524, 9.231, 5.552], [6.667, 8.822, 11.5], [4.594, 8.185, 13.716], [7.455, 2.866, 21.987], [8.339, 3.732, 8.498], [0.946, 6.136, 12.865], [3.242, 3.494, 8.685], [4.696, 9.592, 7.241], [5.389, 7.23, 6.471], [7.774, 2.646, 6.122], [4.857, 0.524, 6.54], [4.173, 8.086, 7.149], [8.342, 5.29, 10.672], [3.883, 7.493, 8.643], [3.593, 0.827, 5.556], [8.618, 3.799, 10.085], [3.237, 9.025, 13.628], [8.971, 6.649, 11.336], [1.544, 5.079, 7.51], [6.196, 0.616, 5.642], [8.898, 1.005, 12.561], [1.645, 2.245, 11.489], [9.987, 7.323, 10.247], [0.556, 6.672, 5.784], [9.205, 0.48, 9.925], [10.234, 3.219, 12.983], [10.387, 0.167, 5.909], [2.803, 8.039, 6.288], [2.924, 4.26, 7.28], [8.204, 0.999, 11.107], [10.269, 0.291, 7.52], [5.05, 2.906, 23.231], [8.544, 1.083, 23.664], [6.131, 4.655, 24.647], [9.916, 4.714, 16.163], [1.856, 6.401, 25.624], [5.133, 6.427, 23.164], [5.903, 1.445, 16.82], [1.576, 6.278, 21.913], [5.469, 6.223, 21.031], [10.365, 10.416, 19.006], [5.27, 7.711, 17.656], [8.525, 8.255, 23.559], [9.542, 1.152, 25.402], [2.193, 3.132, 20.355], [9.424, 9.777, 20.762], [6.13, 1.154, 24.654], [8.328, 2.902, 25.748], [3.186, 8.153, 25.585], [7.019, 6.407, 24.029], [8.889, 7.26, 19.73], [7.946, 6.881, 17.499], [1.857, 9.898, 25.627], [4.082, 8.143, 23.814], [7.02, 2.903, 24.029], [1.328, 2.782, 22.025], [8.326, 6.396, 25.744], [8.5, 4.632, 23.63], [2.092, 4.796, 17.436], [1.528, 9.852, 19.747], [10.01, 5.976, 21.644], [9.543, 4.653, 25.389], [1.823, 6.111, 19.995], [6.284, 5.827, 18.056], [3.182, 1.15, 25.575], [0.105, 2.894, 24.685], [7.12, 4.214, 17.046], [7.02, 9.904, 24.032], [7.432, 6.377, 22.028], [2.686, 6.544, 23.763], [8.325, 9.898, 25.755], [0.104, 6.4, 24.688], [0.104, 9.898, 24.697], [6.129, 8.154, 24.656], [0.817, 4.648, 26.462], [4.077, 4.623, 23.668], [4.123, 1.162, 23.768], [5.21, 9.846, 21.155], [8.524, 4.55, 21.308], [1.251, 6.161, 16.396], [0.353, 8.144, 15.627], [9.542, 8.153, 25.397], [9.237, 7.873, 21.634], [3.184, 4.654, 25.574], [3.552, 0.658, 21.736], [5.801, 8.088, 20.55], [2.617, 9.872, 23.796], [7.787, 5.066, 14.718], [3.762, 5.104, 21.642], [2.863, 4.646, 19.286], [5.096, 9.857, 23.264], [0.816, 1.153, 26.471], [8.88, 1.169, 21.66], [0.691, 8.18, 22.128], [8.791, 9.829, 15.298], [9.884, 3.006, 21.604], [1.855, 2.899, 25.622], [0.815, 8.147, 26.469], [6.909, 5.194, 19.925], [1.901, 9.838, 21.711], [4.598, 5.726, 19.21], [8.433, 2.531, 14.717], [2.641, 2.688, 23.713], [5.035, 5.744, 16.278], [9.183, 3.926, 19.312], [4.336, 5.983, 10.804], [4.193, 2.841, 13.712], [4.002, 4.288, 12.586], [0.602, 9.482, 13.544], [9.141, 7.482, 18.25], [4.865, 5.61, 12.229], [4.721, 1.404, 18.017], [4.525, 7.187, 16.45], [5.275, 0.425, 19.395], [-0.049, 9.81, 15.347], [1.336, 5.84, 14.383], [4.391, 3.035, 18.499], [8.924, 2.496, 17.23], [1.342, 4.58, 22.844], [9.27, 8.989, 18.008], [5.803, 2.712, 14.121], [3.347, 0.719, 17.349], [3.497, 8.42, 21.785], [5.061, 8.064, 15.239], [0.174, 1.143, 14.576], [-0.062, 6.802, 17.797], [0.541, 0.839, 22.105], [8.656, 1.426, 19.52], [6.289, 5.37, 12.354], [0.313, 1.943, 18.714], [0.546, 10.458, 16.83], [7.068, 10.371, 21.93], [8.399, 3.995, 15.848], [3.002, 7.291, 16.422], [9.394, 2.564, 18.68]]}, "run_times": ["melt and quench of 2 cells with the learned potential PET-MAD, 64 runs (176 atoms): 3,109 to 8,227 s each on 4 vCPUs (AMD EPYC, Intel Xeon).", "r²SCAN relaxation, 126 runs (176 atoms): 161 to 2,006 s each on 16 vCPUs (AMD EPYC, Intel Xeon).", "HSE06 single point, 3 runs (176 atoms): 823 to 1,023 s each on 16 vCPUs (AMD EPYC)."]}